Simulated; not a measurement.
{"formula": "La2Pd3As", "space_group": "Fmmm", "property": "plasma frequency and Fermi velocity", "method": {"name": "r²SCAN", "program": "The DFT code and BoltzTraP2 26.3.1", "known_error": "In our tests on 28 metals, its plasma frequencies missed the measured ones by 13% in the median and were mostly too high, most of all in the magnets Fe and FeSn, at 1.7 and 2.6 times the measured."}, "notes": ["BoltzTraP2 interpolated the bands from 861 irreducible k-points. The sums over the Fermi surface are at 300 K, without spin–orbit coupling. The plasma frequency is Drude's, unscreened. All electrons are taken to have one mean free path λ, which isn't calculated. Correlations that make electrons heavier are left out."], "values": {"plasma_frequency_eV": 2.03, "rms_fermi_velocity_1e5_m_per_s": 3.39, "resistivity_times_mean_free_path_1e-16_ohm_m2": 44.8, "lowest_plasma_frequency_eV": 1.17, "highest_plasma_frequency_eV": 2.6, "resistivity_times_mean_free_path_along_best_axis_1e-16_ohm_m2": 30.0, "resistivity_times_mean_free_path_along_worst_axis_1e-16_ohm_m2": 115}, "structure": {"cell": {"a": 7.868, "b": 8.828, "c": 15.636}, "sites": [["La", "8f", 0.25, 0.25, 0.25], ["La", "8g", 0.2477, 0, 0], ["Pd", "8i", 0, 0, 0.1746], ["Pd", "16m", 0, 0.2435, 0.4149], ["As", "8i", 0, 0, 0.3343]], "relaxed_in": "r²SCAN", "starting_structure": "a calculated one from the Alexandria database"}, "ground_state": {"method": "r²SCAN", "program": "dft", "energy_above_hull_meV_per_atom": 126, "magnetic_order": "none"}, "notes_on_the_results": {"notes": ["The plasma frequency is 2.60 eV along c, 2.07 along b and 1.17 along a, with a root mean square of 2.03. On their own k-mesh, these sums have 0.31 states per eV and atom at the Fermi level.", "The resistivity times λ is 30.0 × 10⁻¹⁶ Ω m² along c, 40.2 along b and 115 along a, with a harmonic mean of 44.8."]}, "run_times": {"this_property": ["r²SCAN single point with band energies, 7 runs (12 atoms, 189 k-points): from 19 s (bands at 56 k-points) to 70 s (bands at 342 k-points) on 16 vCPUs, summing to 4.8 min.", "BoltzTraP2, band interpolation and Boltzmann transport, 4 runs (12 atoms): from 3 s (5 bands, 56 irreducible k-points) to 7 s (6 bands, 861 irreducible k-points) on 4 vCPUs (AMD EPYC), summing to 16 s.", "Together these used 77 vCPU-minutes."]}}